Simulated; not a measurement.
{"material": "amorphous Si₃₈C₃₃N₂₉ at 2.188 g/cm³", "family": "covalent amorphous films", "design": {"base": "C", "second": "N", "second_percent": 29, "third": "Si", "third_percent": 38, "fourth": null, "fourth_percent": 0, "packing": 75}, "nominal_atomic_percent": {"C": 33.0, "N": 29.0, "Si": 38.0}, "method": "One cell of this glass, which learned potentials quenched from the melt and DFT then relaxed. One cell's values scatter about the glass's. Springs hindered gas molecules from forming while it was hot, and where there is Si they also hinder any O from bonding to C or H. The density is an input. So fast a quench leaves far more dangling bonds than a real film has, and the composition may really crystallise or unmix. VASP then calculated the cells in r²SCAN+rVV10 at one k-point, without spin. A cell counts as relaxed if no force is over 0.15 eV/Å. A learned potential proposes how the ions follow a strain or a field, and directions in which it slides are pinned. That can leave one cell's modulus a fifth too high. The moduli are Voigt's averages, an upper bound. Neighbours are counted within 0.4 Å of the sum of their covalent radii but not across four-membered rings, and their means are over the atoms other than hydrogen. The mean bond length averages each kind of bond's median, and leaves out bonds to hydrogen. The formation energy is from the elements' crystals and molecules, whose runs had their own cutoff and k-meshes, with no correction. The electrons' responses are plain r²SCAN's. The spectrum is of independent electrons on a finer mesh, with the empty bands raised by HSE06's shift. The index is at 633 nm, from ε∞ in a finite field, with that spectrum's dispersion. A defect's absorption can pull a cell's index below √ε∞.", "check_against_measurements": {"summary": "Against measurements on deposited films, at their measured densities, this method's mean error, and its root-mean-square error in a change, were: Young's modulus 15% high and 31% (9 cases, and 4 with no value); index 31% high and 76% (10 cases, and 7 with no value); dielectric constant κ 4% low and 23% (13 cases, and 1 with no value). Over amorphous materials of all sorts, they were 1% high and 2% for 50 bond lengths, and 1% high and 13% for 53 coordination numbers. The index did no better than predicting no change. No formation energy or thermal conductivity was compared.", "properties": {"Young's modulus": {"bar": "missed, with an error in a change of 31%, against a bar of 22% and 143% for predicting no change", "least_change_taken_as_resolved": "37%"}, "dielectric constant κ": {"bar": "missed, with an error in a change of 23%, against a bar of 15% and 40% for predicting no change", "least_change_taken_as_resolved": "27%"}, "mean bond length": {"bar": "missed, with an error in a change of 2.7% among films, against a bar of 2% and 22% for predicting no change", "least_change_taken_as_resolved": "4%"}, "mean coordination number": {"bar": "missed, with an error in a change of 13% (15% among films), against a bar of 10% and 69% for predicting no change", "least_change_taken_as_resolved": "17%"}}, "failed": {"refractive index": "an error in a change of 76%, against a bar of 3.5% and 18% for predicting no change"}}, "atoms_in_the_cell": {"C": 32, "N": 28, "Si": 37}, "density_g_per_cm3": 2.188, "youngs_modulus_gpa": 150.705, "mean_coordination": 3.32, "mean_bond_length_angstrom": 1.778, "formation_energy_ev_per_atom": -0.085, "pressure_gpa": -6.777, "bulk_modulus_gpa": 92.766, "shear_modulus_gpa": 61.3, "hse06_gap_between_levels_at_gamma_ev": 0.596, "failures": ["It gave no response to a field. Its Born charges missed their sum rule by over 0.1 e an atom, as a stalled run's can, and it is left out."], "structure_from_the_learned_potential": {"cubic_cell_side_angstrom": 11.128, "positions_angstrom": {"C": [[10.623, 2.955, 2.309], [10.649, 7.836, 6.176], [8.574, 4.959, 4.475], [1.96, 9.889, 8.388], [2.365, 9.371, 9.709], [5.957, 4.966, 1.273], [7.572, 7.58, 3.353], [7.762, 3.925, 4.845], [3.859, 0.653, 3.612], [1.643, 4.848, 1.437], [9.438, 2.47, 6.741], [9.44, 9.902, 8.441], [7.155, 10.248, 6.124], [9.641, 1.17, 7.09], [1.725, 6.235, 7.783], [0.352, 8.858, 6.568], [5.189, 5.443, 0.33], [3.341, 8.456, 10.168], [3.511, 9.2, 0.273], [8.641, 9.424, 9.41], [4.083, 7.229, 9.667], [6.812, 4.673, 2.235], [4.536, 9.237, 1.228], [5.754, 8.537, 0.908], [9.744, 5.537, 5.196], [10.662, 3.299, 3.523], [8.932, 1.064, 0.904], [2.231, 9.21, 3.011], [0.909, 5.977, 8.656], [2.251, 10.07, 0.041], [7.808, 0.661, 0.307], [2.697, 6.709, 6.852]], "N": [[7.079, 0.453, 8.428], [4.292, 4.167, 6.014], [7.151, 8.181, 4.502], [8.588, 8.308, 0.894], [7.807, 7.043, 7.009], [9.343, 5.628, 8.302], [6.802, 4.434, 7.719], [10.741, 3.153, 6.528], [10.693, 4.382, 10.767], [1.513, 4.677, 4.792], [10.969, 0.748, 7.405], [2.253, 4.514, 0.141], [2.495, 1.777, 7.198], [4.912, 9.712, 4.437], [9.726, 5.892, 1.933], [10.044, 7.043, 10.506], [4.454, 10.898, 7.116], [6.18, 2.053, 6.309], [0.354, 8.131, 1.611], [0.123, 11.033, 1.895], [7.192, 6.86, 9.796], [0.969, 1.858, 0.112], [1.266, 3.137, 8.853], [3.242, 1.226, 9.55], [7.212, 10.345, 2.803], [4.025, 1.569, 4.335], [5.224, 8.117, 6.764], [3.969, 4.091, 8.937]], "Si": [[3.056, 0.297, 7.99], [6.681, 9.884, 4.363], [8.547, 7.878, 10.343], [10.064, 7.398, 1.076], [0.085, 10.142, 7.838], [9.476, 6.548, 6.784], [7.457, 0.875, 2.143], [6.7, 3.248, 3.46], [10.839, 4.655, 1.377], [2.168, 8.645, 6.719], [2.201, 0.754, 10.812], [10.608, 7.117, 4.535], [6.887, 8.229, 6.264], [1.096, 9.734, 1.631], [1.309, 7.667, 3.019], [5.043, 4.685, 7.596], [3.688, 5.216, 10.379], [0.989, 3.478, 10.476], [8.207, 5.816, 2.887], [5.687, 7.123, 10.721], [3.031, 5.314, 5.376], [7.601, 3.217, 6.55], [5.074, 2.83, 5.141], [7.243, 10.677, 9.916], [10.507, 5.706, 9.581], [11.016, 4.157, 5.128], [7.624, 5.909, 8.342], [4.276, 9.448, 6.082], [8.394, 10.984, 7.384], [4.385, 6.933, 7.767], [6.047, 0.432, 7.032], [0.799, 2.211, 7.429], [10.772, 1.313, 1.263], [3.865, 9.846, 3.02], [7.307, 8.773, 1.906], [2.923, 2.736, 8.649], [2.199, 5.432, 3.153]]}}, "structure_relaxed_by_dft": {"cubic_cell_side_angstrom": 11.128, "positions_angstrom": {"C": [[10.689, 2.946, 2.341], [10.601, 7.86, 6.148], [8.569, 4.952, 4.465], [1.964, 9.861, 8.397], [2.399, 9.369, 9.722], [5.958, 4.942, 1.263], [7.638, 7.604, 3.351], [7.758, 3.917, 4.82], [3.842, 0.703, 3.563], [1.617, 4.85, 1.417], [9.437, 2.475, 6.759], [9.386, 9.91, 8.489], [7.147, 10.258, 6.122], [9.611, 1.185, 7.175], [1.723, 6.241, 7.771], [0.309, 8.894, 6.579], [5.163, 5.409, 0.339], [3.387, 8.452, 10.167], [3.535, 9.161, 0.293], [8.578, 9.406, 9.438], [4.1, 7.211, 9.671], [6.826, 4.66, 2.214], [4.554, 9.215, 1.246], [5.802, 8.533, 0.904], [9.731, 5.528, 5.198], [10.626, 3.251, 3.567], [8.937, 1.101, 0.966], [2.221, 9.207, 3.035], [0.875, 5.963, 8.612], [2.261, 10.024, 0.028], [7.821, 0.669, 0.303], [2.707, 6.729, 6.871]], "N": [[7.038, 0.487, 8.403], [4.296, 4.182, 6.018], [7.124, 8.17, 4.505], [8.614, 8.309, 0.888], [7.775, 7.028, 7.022], [9.32, 5.61, 8.295], [6.795, 4.413, 7.709], [10.75, 3.121, 6.524], [10.687, 4.363, 10.745], [1.515, 4.686, 4.784], [10.94, 0.749, 7.501], [2.283, 4.51, 0.103], [2.477, 1.76, 7.194], [4.903, 9.731, 4.44], [9.747, 5.883, 1.927], [10.042, 7.031, 10.49], [4.442, 10.893, 7.096], [6.165, 2.059, 6.284], [0.366, 8.122, 1.603], [0.127, 11.013, 1.871], [7.19, 6.827, 9.814], [1.0, 1.857, 0.125], [1.271, 3.13, 8.863], [3.26, 1.206, 9.531], [7.238, 10.368, 2.815], [4.006, 1.6, 4.317], [5.212, 8.128, 6.765], [3.971, 4.09, 8.918]], "Si": [[3.049, 0.279, 7.987], [6.679, 9.882, 4.362], [8.536, 7.837, 10.358], [10.089, 7.39, 1.068], [0.08, 10.132, 7.863], [9.463, 6.556, 6.772], [7.475, 0.874, 2.127], [6.69, 3.239, 3.421], [10.891, 4.679, 1.344], [2.121, 8.658, 6.718], [2.265, 0.759, 10.853], [10.56, 7.158, 4.515], [6.867, 8.203, 6.251], [1.102, 9.715, 1.617], [1.269, 7.656, 3.051], [5.035, 4.684, 7.597], [3.683, 5.226, 10.374], [1.012, 3.472, 10.498], [8.216, 5.823, 2.871], [5.692, 7.107, 10.748], [3.032, 5.343, 5.372], [7.596, 3.221, 6.54], [5.06, 2.855, 5.123], [7.402, 10.847, 9.891], [10.491, 5.676, 9.567], [11.013, 4.176, 5.147], [7.606, 5.89, 8.34], [4.246, 9.439, 6.064], [8.358, 10.995, 7.36], [4.385, 6.949, 7.784], [6.015, 0.442, 6.994], [0.792, 2.198, 7.462], [10.799, 1.316, 1.266], [3.868, 9.807, 3.013], [7.342, 8.775, 1.911], [2.928, 2.726, 8.652], [2.175, 5.465, 3.156]]}}, "run_times": ["melt and quenches on learned NEPs in LAMMPS, and an anneal on PET-MAD-S 1.6, 6 runs (97 to 103 atoms): 4,139 to 6,689 s each on 4 vCPUs (AMD EPYC).", "r²SCAN+rVV10 relaxation in VASP, 6 runs (97 to 103 atoms): 373 to 1,469 s each on 16 vCPUs (AMD EPYC, Intel Xeon).", "r²SCAN response to a field in VASP, 4 runs (97 to 103 atoms): 895 to 2,063 s each on 16 vCPUs (AMD EPYC, Intel Xeon).", "r²SCAN response to a field in VASP (again, by damped steps, as the Born charges had missed their sum rule), with no result: 9,960 s on 16 vCPUs (AMD EPYC).", "r²SCAN+rVV10 elastic constants in VASP, 6 runs (97 to 103 atoms): 803 to 2,093 s each on 16 vCPUs (AMD EPYC, Intel Xeon).", "HSE06 levels in VASP, 4 runs (97 to 103 atoms): 87 to 146 s each on 16 vCPUs (AMD EPYC, Intel Xeon).", "r²SCAN optical spectrum in VASP, 4 runs (97 to 103 atoms): 381 to 943 s each on 16 vCPUs (AMD EPYC, Intel Xeon).", "r²SCAN response to a field in VASP (again, by damped steps, as the Born charges had missed their sum rule), 3 runs (97 to 103 atoms): 8,815 to 9,818 s each on 16 vCPUs (AMD EPYC).", "r²SCAN+rVV10 force constants in VASP, 3 runs (97 to 103 atoms): 458 to 1,541 s each on 16 vCPUs (AMD EPYC, Intel Xeon)."]}